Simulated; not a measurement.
{"formula": "Tl2AgZnF6", "space_group": "I4/mmm", "property": "magnetic ground state among collinear orders", "method": {"name": "r²SCAN", "program": "dft", "known_error": "On insulators without a U in our tests, it told rightly whether a magnet has a net moment or is an antiferromagnet in 124 of 135, missed measured ordered moments by 0.4 μB on average, and gave an order to 9 of 22 that really have none. Its competing phases and elements may have used any of our builds. Put on one zero, their energies agreed within 0.13 meV per atom in nine of ten, but about one magnetic run in fifty ended in another state."}, "notes": ["The moments are spins alone, and a site's is that within a sphere whose radius is about 0.4 of its atom's shortest bond.", "A label such as F2 counts that element's sites, in the structure's order.", "The values with spin–orbit coupling rest on a further run, with no atom moved and the spins started along c. All the others leave it out."], "caution": "Some of these results are doubtful; see the notes after them.", "structure": {"cell": {"a": 5.886, "c": 8.925}, "sites": [["Tl", "4d", 0, 0.5, 0.25], ["Ag", "2a", 0, 0, 0], ["Zn", "2b", 0, 0, 0.5], ["F", "4e", 0, 0, 0.2808], ["F", "8h", 0.2541, 0.2541, 0]], "relaxed_in": "r²SCAN", "starting_structure": "a calculated one from the Alexandria database"}, "values": {"magnetic_order": "antiferromagnetic", "kind_of_order_is_decided_in_this_method": true, "net_moment_μB_per_formula_unit": 0.0, "site_moments_μB": {"Ag": [0.54, -0.54], "F2": [0.08, -0.08]}, "with_spin_orbit": {"sizes_of_spin_moments_μB": {"Ag": 0.53}}, "without_it_on_the_same_k_points": {"sizes_of_spin_moments_μB": {"Ag": 0.54}}, "list_of_orders": [{"order": "spins opposed in half of the Ag–Ag pairs at 5.90 Å and half at 6.10 Å", "energy_meV_per_magnetic_atom": -6.2}, {"order": "the ground state's order (spins opposed in all of the Ag–Ag pairs at 5.90 Å and half at 6.10 Å)", "energy_meV_per_magnetic_atom": -6.0}, {"order": "parallel spins", "energy_meV_per_magnetic_atom": 0}, {"order": "spins opposed in none of the Ag–Ag pairs at 5.90 Å and all at 6.10 Å", "energy_meV_per_magnetic_atom": 5.1}]}, "ground_state": {"method": "r²SCAN", "program": "dft", "energy_above_hull_meV_per_atom": 48}, "notes_on_the_results": {"notes": ["By their coarse meshes of k-points, the list's energies can be several meV off.", "Spins are opposed in all of the Ag–Ag pairs at 5.89 Å and in half at 6.10 Å. The spins form alternating (110) layers, 4.2 Å apart.", "This is the lowest state found from five collinear starts. The list's distances and energies, per Ag, are from rougher runs with fewer k-points, on the structure relaxed from parallel spins. With the two compared states relaxed and with the full k-points, this state lies 6.6 meV per Ag below parallel spins. The order that is lowest in the list has no final run to set against this one, so the pattern of the opposed spins is in doubt. The list leaves out the state without moments, which lies at +177.", "Without a U, the gap in r²SCAN of a compound with moments on an open d shell can be several times too narrow."]}}